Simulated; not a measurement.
{"formula": "CaCu2S2", "space_group": "Pnma", "property": "Bader charges", "method": {"name": "r²SCAN, with Bader's analysis of the density", "program": "our DFT code", "known_error": "In our tests on over 100 crystals, our DFT code's and VASP's mean charges of an element differed by 0.01 e in the median, and by about 0.3 e at most, in perchlorates, where our DFT code's match a calculation with all the electrons."}, "notes": ["Sites are numbered by element in the order of the structure's list, and are given only where an element's atoms differ by 0.05 e or more.", "A Bader charge is not an oxidation state: in a salt it's usually smaller, and in an alloy it also counts how the atoms share the space.", "Our own script averages the atoms' charges, and gives any maximum of the density on a bond between two like atoms of a non-metal or metalloid to those atoms.", "The remaining notes are on the crystal's structure and ground state.", "r²SCAN puts Cu's and Ag's filled d levels too high, so such a compound's gap is typically 0.6 to 1.1 eV too narrow, and can close."], "caution": "The crystal's structure or ground state is in some doubt; see the notes after the results.", "structure": {"cell": {"a": 9.216, "b": 3.796, "c": 9.694}, "sites": [["Ca", "4c", 0.2432, 0.25, 0.1889], ["Cu", "4c", 0.4302, 0.25, 0.4482], ["Cu", "4c", 0.4441, 0.25, 0.9131], ["S", "4c", 0.0166, 0.25, 0.8149], ["S", "4c", 0.1812, 0.25, 0.4772]], "relaxed_in": "r²SCAN", "starting_structure": "a guess, made by putting other elements into another crystal's structure, and relaxing or resizing it with learned potentials"}, "values": {"mean_charges_e": {"Ca": 1.51, "Cu": 0.4, "S": -1.16}, "charges_of_unlike_sites_e": {"Cu1": 0.37, "Cu2": 0.43}, "mean_basin_volumes_Å3": {"Ca": 13.5, "Cu": 12.7, "S": 23.0}}, "ground_state": {"method": "r²SCAN", "program": "our DFT code", "energy_above_hull_meV_per_atom": 56, "magnetic_order": "none"}, "notes_on_the_results": {"notes": ["The remaining notes are on the crystal's structure and ground state.", "Another structure of this formula, a measured one (COD 4001658) in space group P-3m1, lies 39 meV per atom below the crystal."]}, "run_times": {"this_property": ["Our DFT code, r²SCAN single point with Bader charges (20 atoms, 126 k-points): 76 s on 4 vCPUs (Intel Xeon)."]}}